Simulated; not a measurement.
{"formula": "Ti5Ga3Al", "space_group": "P6_3/mcm", "property": "plasma frequency and Fermi velocity", "method": {"name": "r²SCAN", "program": "The DFT code and BoltzTraP2 26.3.1", "known_error": "In our tests on 28 metals, its plasma frequencies missed the measured ones by 13% in the median and were mostly too high, most of all in the magnets Fe and FeSn, at 1.7 and 2.6 times the measured."}, "notes": ["BoltzTraP2 interpolated the bands from 429 irreducible k-points. The sums over the Fermi surface are at 300 K, without spin–orbit coupling. The plasma frequency is Drude's, unscreened. All electrons are taken to have one mean free path λ, which isn't calculated. Correlations that make electrons heavier are left out.", "These are the figures of the magnetic order that is given, and can change much with that order.", "The remaining notes are on the crystal's structure and ground state.", "r²SCAN can give a metal moments that are too large, or that the real one lacks, and can choose the wrong order."], "caution": "The crystal's structure or ground state is in some doubt; see the notes after the results.", "values": {"plasma_frequency_eV": 1.89, "rms_fermi_velocity_1e5_m_per_s": 1.84, "resistivity_times_mean_free_path_1e-16_ohm_m2": 28.3, "lowest_plasma_frequency_eV": 1.54, "highest_plasma_frequency_eV": 2.43, "resistivity_times_mean_free_path_along_best_axis_1e-16_ohm_m2": 18.0, "resistivity_times_mean_free_path_along_worst_axis_1e-16_ohm_m2": 39.7}, "structure": {"cell": {"a": 7.812, "c": 5.422}, "sites": [["Ti", "4d", "1/3", "2/3", 0], ["Ti", "6g", 0.2991, 0, 0.25], ["Ga", "6g", 0.6323, 0, 0.25], ["Al", "2b", 0, 0, 0]], "relaxed_in": "r²SCAN", "starting_structure": "a calculated one from the Alexandria database"}, "ground_state": {"method": "r²SCAN", "program": "dft", "energy_above_hull_meV_per_atom": 43, "magnetic_order": "antiferromagnetic", "kind_of_order_is_decided_in_this_method": false}, "notes_on_the_results": {"notes": ["The plasma frequency is 1.54 eV in the ab plane and 2.43 along c, with a root mean square of 1.89. On their own k-mesh, these sums have 0.64 states per eV and atom at the Fermi level.", "The resistivity times λ is 39.7 × 10⁻¹⁶ Ω m² in the ab plane and 18.0 along c, with a harmonic mean of 28.3.", "The remaining notes are on the crystal's structure and ground state.", "The magnetic order is undecided, since the lowest states are too close to rank with confidence."]}, "run_times": {"this_property": ["r²SCAN single point with band energies, 7 runs (18 atoms, 490 k-points, spin-polarised): from 47 s (bands at 35 k-points) to 2.4 min (bands at 320 k-points) on 16 vCPUs (AMD EPYC), summing to 12 min.", "BoltzTraP2, band interpolation and Boltzmann transport, 4 runs (18 atoms, 22 bands): from 4 s (35 irreducible k-points) to 8 s (429 irreducible k-points) on 4 vCPUs (AMD EPYC), summing to 22 s.", "Together these used 3.1 vCPU-hours."]}}